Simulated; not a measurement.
{"property": "how strain changes a hop's barrier", "host": "quartz-type GeO2", "formula": "GeO2", "defect": "an interstitial Cr", "symbol": "Cr_i", "method": "Plane-wave PAW DFT, in a supercell of 126 sites with one k-point away from Γ, Gaussian smearing of 0.01 eV and no symmetry, at 0 K and without vibrations, dispersion or spin–orbit coupling. The starts are the lowest form and the highest saddle of the lowest path for long-range travel that a search with elastic bands had found in r²SCAN, without strain and with an older build. r²SCAN relaxed the atoms to 0.005 eV/Å without strain, and to 0.01 at each strain of the series. The saddle, to twice those forces, came from a minimum-mode search that tested its curvature and order once but not its ends, and was mostly followed by relaxations across that mode and our own Newton steps along it. HSE06 and PBEsol each moved the atoms again, without strain. Each method has its own lattice and elastic constants, and its cutoff's middle is 570 eV in r²SCAN, 510 eV in HSE06 and 510 eV in PBEsol. Each relaxed cell was searched for lower electronic states, with an open shell's net spin held. A strained one starts from the unstrained structure and magnetic order, so another form may come lower under strain. Dipoles come from the stress less the perfect supercell's, averaged over the defect's own symmetry. Charged formation energies have Kumagai and Oba's correction, with r²SCAN's static permittivity and its slope in the strain. Their dipoles take the band edge's own slope, in place of the program's estimated offset. A barrier is a plain difference of energies.", "known_error": "This kind missed its check against measurements. The main methods missed five measured migration volumes, all small, by 93% of their mean size on average. Only one was in a host with a gap, germanium, where r²SCAN has the right sign but over twice the size. No saddle's anisotropy was checked. A migration volume can depend on the supercell's size, mostly in oxides and Ge. In r²SCAN a larger supercell changed 13 of 77 migration volumes by over 10% and 0.5 Å³, with a median of 19% among those. Ten of them were among the 32 in oxides, and two among the five in Ge.", "definitions": "Strain and stress are positive in tension. The conventional cell's a lies along x and its b in the plane of x and y, and tensors are listed as xx, yy, zz, yz, xz and xy. The elastic dipole is minus the formation energy's slope in the strain, with the atoms' chemical potentials fixed. The relaxation volume is that energy's slope in the pressure, where 1 Å³ is 6.24 meV/GPa. It's the crystal's change of volume at a fixed number of sites. An atom's listed neighbours are only its nearest, and may leave out bonds that are over about a tenth longer. A charged defect's values depend on where its electrons go, and have the Fermi level tied to the valence band's top unless they name the conduction band. Where a strain splits either edge, dipoles and slopes take its mean. The barrier is the saddle's energy over the lowest form's, which needn't lie beside it, and leaves out the defect's formation. The migration dipole is the saddle's less the mean over the lowest form's orientations, and a positive migration volume means that pressure raises the barrier. Under biaxial strain the crystal is a film on the named plane with a free face, and under uniaxial stress a bar along the named direction with free sides, both by linear elasticity. Slopes are for the printed orientation under each equivalent plane or direction. The series takes at each sign the one that lowers the energy most, as if the defect could turn, and does so for the form and the saddle separately, so it gives the easiest copy of this hop, which needn't be enough for long-range travel. The barrier's slopes hold only while a strain splits the lowest form's orientations by less than kT.", "notes": ["Another form lay within 0.15 eV of the lowest, and could fall below it under strain.", "This charge needn't be the stable one at a given Fermi level.", "Without strain, one such path runs only along one line, or any equivalent one, and the search found none as low that spreads further.", "All the methods share a supercell and k-point that needn't have the host's symmetry. Where an unpaired electron has nearly equal orbitals to choose from, that can pick one or turn the dipole."], "host_crystal": {"space_group": "P3_121", "a_b_c_Å": {"r²SCAN": [4.987, 4.987, 5.675], "HSE06": [5.066, 5.066, 5.698], "PBEsol": [4.989, 4.989, 5.691]}, "volume_per_atom_Å3": {"r²SCAN": 13.58, "HSE06": 14.07, "PBEsol": 13.63}, "bulk_modulus_GPa": {"r²SCAN": 40, "HSE06": 37, "PBEsol": 36}, "elastic_constants_in_r²SCAN_GPa": {"C11": 62, "C12": 24, "C13": 25, "C33": 111, "C44": 34, "C66": 19}, "band_gap_eV": {"r²SCAN": 4.22, "HSE06": 5.51, "PBEsol": 3.38}, "gap_under_pressure_meV_per_GPa": {"r²SCAN": 41.7, "HSE06": 56.0, "PBEsol": 31.1}}, "lowest_form": {"charge": 3, "net_spin_μB": 3, "structure_in_r²SCAN": {"point_group_within_0.04_Å": "2", "in_words": "One Cr lies between the sites, with 6 O at 2.02 to 2.04 Å and 2 Ge at 2.79 Å. The host's other largest moves are O by 0.67 Å, O by 0.67 Å, O by 0.49 Å and O by 0.49 Å. The largest moments, in μB, are 2.74 on Cr.", "nearest_atoms_Å": ["Cr 0.00 0.00 0.00", "O 1.44 0.74 -1.22", "O 1.44 -0.73 1.21", "O -0.13 1.04 1.74", "O -0.12 -1.04 -1.74", "O -1.06 -1.70 0.43", "O -1.05 1.70 -0.43", "Ge -0.19 2.64 0.88", "Ge -0.19 -2.65 -0.87"]}, "Bader_charges_and_volumes_in_r²SCAN": "Cr +1.88 e and 8.5 Å³; the perfect host's Ge +2.56 e and 7.6 Å³; the perfect host's O -1.28 e and 16.6 Å³", "elastic_dipole_eV": {"r²SCAN": [-2.6, 0.6, 1.6, -0.9, 0.0, 0.0], "HSE06": [-4.5, -1.1, -0.6, -0.4, 0.0, 0.1], "PBEsol": [-2.3, 0.1, 1.6, -0.9, 0.0, 0.0]}, "relaxation_volume_Å3": {"r²SCAN": -2.3, "HSE06": -10.2, "PBEsol": -2.9}, "relaxation_volume_with_the_Fermi_level_at_the_conduction_band_Å3": {"r²SCAN": 17.7, "HSE06": 16.7, "PBEsol": 12.1}}, "saddle": {"charge": 3, "net_spin_μB": 3, "structure_in_r²SCAN": {"point_group_within_0.04_Å": "1", "in_words": "One Cr lies between the sites, with 4 O at 1.90 to 1.94 Å. The host's other largest moves are Ge by 0.39 Å, O by 0.32 Å and O by 0.30 Å. The largest moments, in μB, are 2.80 on Cr.", "nearest_atoms_Å": ["Cr 0.00 0.00 0.00", "O 1.34 0.94 0.97", "O -1.67 -0.80 0.44", "O 0.32 -1.77 -0.70", "O 0.43 1.39 -1.28", "Ge -1.29 -2.49 -0.17"]}, "Bader_charges_and_volumes_in_r²SCAN": "Cr +1.86 e and 10.2 Å³", "elastic_dipole_eV": {"r²SCAN": [-0.1, -0.6, 2.8, -0.8, -0.2, 1.5], "HSE06": [-0.4, -0.2, 1.3, 0.3, -0.3, 0.6], "PBEsol": [0.0, 0.4, 3.0, 0.3, 0.0, 0.7]}, "relaxation_volume_Å3": {"r²SCAN": 0.8, "HSE06": 0.0, "PBEsol": 3.0}, "relaxation_volume_with_the_Fermi_level_at_the_conduction_band_Å3": {"r²SCAN": 20.9, "HSE06": 26.9, "PBEsol": 18.0}}, "hop": {"largest_moves_between_its_ends": "Cr by (1.1, -0.6, 0.8) Å", "barrier_eV": {"r²SCAN": 0.71, "HSE06": 0.57, "PBEsol": 0.62}, "migration_dipole_eV": {"r²SCAN": [0.9, 0.4, 1.1, -0.8, -0.2, 1.5], "HSE06": [2.3, 2.6, 1.8, 0.3, -0.3, 0.6], "PBEsol": [1.0, 1.5, 1.4, 0.3, 0.0, 0.7]}, "migration_volume_Å3": {"r²SCAN": 2.9, "HSE06": 10.0, "PBEsol": 5.6}, "slopes_of_the_barrier": {"meV_per_%_of_biaxial_strain": {"(0 0 1)": {"r²SCAN": -8, "HSE06": -41, "PBEsol": -18}}, "meV_per_%_of_strain_under_uniaxial_stress": {"[1 0 0]": {"r²SCAN": -6, "HSE06": -14, "PBEsol": -3}, "[1 1 0]": {"r²SCAN": -18, "HSE06": -23, "PBEsol": -16}, "[0 1 0]": {"r²SCAN": 16, "HSE06": -9, "PBEsol": 1}}}, "classical_rates_with_an_assumed_prefactor_of_1e13_per_s": {"at_400_°C": {"log10_of_hops_per_s": {"r²SCAN": 7.7, "HSE06": 8.7, "PBEsol": 8.4}, "factor_at_1_GPa_of_pressure": {"r²SCAN": 0.73, "HSE06": 0.34, "PBEsol": 0.54}, "range_of_the_methods_in_decades": 1.0}}}, "agreement_of_the_methods": "Each of the defect's volumes and slopes has 3 methods. Of the 9 that aren't close to zero, they differ on the sign of 2 (the volume of the saddle and the uniaxial slope for the barrier on [0 1 0]), and their range is a median 77% of the largest size.", "series_in_r²SCAN": {"hydrostatic_pressure": {"volume_change_%": [-1.5, 0.0, 1.5], "pressure_GPa": [0.62, 0.0, -0.58], "lowest_form": {"mean_distance_from_Cr_to_its_6_nearest_O_Å": [2.029, 2.033, 2.036]}, "saddle": {"mean_distance_from_Cr_to_its_4_nearest_O_Å": [1.918, 1.918, 1.918]}, "barrier_eV": [0.717, 0.708, 0.695]}, "biaxial_strain_on_(0 0 1)": {"strain_%": [-2.0, -1.0, 0.0, 1.0, 2.0], "stress_GPa": [-1.6, -0.77, 0.0, 0.72, 1.4], "volume_change_per_unit_strain": 1.54, "lowest_form": {"mean_distance_from_Cr_to_its_6_nearest_O_Å": [2.026, 2.029, 2.033, 2.036, 2.04]}, "saddle": {"mean_distance_from_Cr_to_its_4_nearest_O_Å": [1.917, 1.918, 1.918, 1.918, 1.917]}, "barrier_eV": [0.703, 0.711, 0.708, 0.695, 0.668]}, "uniaxial_stress_along_[1 0 0]_unless_another_is_named": {"strain_%": [-1.0, 0.0, 1.0], "stress_GPa": [-0.51, 0.0, 0.51], "volume_change_per_unit_strain": 0.52, "lowest_form": {"direction": ["[1 0 0]", null, "[1 1 0]"], "mean_distance_from_Cr_to_its_6_nearest_O_Å": [2.033, 2.033, 2.035]}, "saddle": {"direction": ["[0 1 0]", null, "[1 1 0]"], "mean_distance_from_Cr_to_its_4_nearest_O_Å": [1.921, 1.918, 1.921]}, "barrier_eV": [0.711, 0.708, 0.699]}}, "run_times": ["r²SCAN relaxation and search for lower states of the perfect supercell, in the DFT code (126 atoms): 163 s on 8 vCPUs (AMD EPYC).", "r²SCAN relaxation and search for lower states, in the DFT code (127 atoms): 329 s on 8 vCPUs (AMD EPYC 9755).", "r²SCAN relaxations and searches for lower states under strain of the perfect supercell, in the DFT code, 5 runs (126 atoms): 282 to 510 s each on 8 vCPUs (AMD EPYC).", "r²SCAN relaxations and searches for lower states under strain, in the DFT code (127 atoms): 2,410 s on 8 vCPUs (AMD EPYC 9755).", "r²SCAN saddle search and search for lower states, in the DFT code (127 atoms): 2,513 s on 8 vCPUs (AMD EPYC 9755).", "r²SCAN saddle searches and searches for lower states under strain, in the DFT code (127 atoms): 4,725 s on 8 vCPUs (AMD EPYC 9755).", "HSE06 relaxation and search for lower states of the perfect supercell, in the DFT code (126 atoms): 28 s on one H200.", "HSE06 relaxation and search for lower states, in the DFT code (127 atoms): 33 s on one H100.", "HSE06 saddle search and search for lower states, in the DFT code (127 atoms): 42 s on one H100.", "PBEsol relaxation and search for lower states of the perfect supercell, in the DFT code (126 atoms): 83 s on 8 vCPUs (AMD EPYC).", "PBEsol relaxation and search for lower states, in the DFT code (127 atoms): 141 s on 8 vCPUs (AMD EPYC 9755).", "PBEsol saddle search and search for lower states, in the DFT code (127 atoms): 351 s on 8 vCPUs (AMD EPYC 9755)."]}